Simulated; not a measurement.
{"formula": "Ba2Sr2In", "space_group": "I4/mmm", "property": "orbital make-up of the electronic states", "method": {"name": "r²SCAN, with Löwdin's projections of the states", "program": "our DFT code", "known_error": "In our tests on 61 crystals, our DFT code and VASP agreed within 0.05 eV on a centre and 1 point on a share nine times in ten, but another choice of orbitals often changes a share by 10 to 60% of itself, and typically moves a centre by 0.1 eV, or by 0.3 for an early metal's d and 0.7 for a metal's p."}, "notes": ["Our DFT code projects the states on free atoms' orbitals, made orthogonal by Löwdin's method, and our own script averages over energy, so counts and shares are approximate."], "caution": "Some of these results are doubtful; see the notes after them.", "values": {"filled_shells": null, "shares_at_the_fermi_level_percent": null}, "structure": {"cell": {"a": 4.305, "c": 28.165}, "sites": [["Ba", "4e", 0, 0, 0.4287], ["Sr", "4e", 0, 0, 0.1955], ["In", "2a", 0, 0, 0]], "relaxed_in": "r²SCAN", "starting_structure": "a calculated one from the Alexandria database"}, "ground_state": {"method": "r²SCAN", "program": "our DFT code", "energy_above_hull_meV_per_atom": 48, "magnetic_order": "ferromagnetic", "kind_of_order_is_decided_in_this_method": false}, "notes_on_the_results": {"notes": ["A run for this analysis departs from the ground state's: a moment differs by 0.27 μB. So one of the two isn't converged, or they are in different states. For that reason its figures, which follow, don't count as the crystal's values. Filled states per atom, of the shells that this analysis covers, with their centre, and in brackets their mean energies around the 10% and the 90% mark: Ba 5p, 6.0 electrons at −14.43 eV (−14.76 to −14.22); In 5s, 1.7 electrons at −5.04 eV (−5.62 to −3.23); In 5p, 2.9 electrons at −0.98 eV (−4.04 to −0.26). Energies are from the Fermi level, and states are counted down to −17 eV. A shell may have gaps between its marks, and a little weight in a distant band can pull either one far out.", "A run for this analysis departs from the ground state's: a moment differs by 0.27 μB. So one of the two isn't converged, or they are in different states. For that reason its figures, which follow, don't count as the crystal's values. States at the Fermi level, per eV and per atom of each element: Ba 5d 0.539, Sr 4d 0.615, In 5s 0.060 and In 5p 0.658. So the states there are 29% Ba 5d, 33% Sr 4d, 2% In 5s, 18% In 5p and 19% in other orbitals. The d shells of Ba and Sr are wide enough to take in part of their neighbours' states, so their shares can be too high. All the states, of both spins, per eV and atom: 0.750 at the Fermi level. Below it they average 1.032 over 0.3 eV and 0.896 over 1.5 eV, and above it 1.132 and 1.549. Within 1.5 eV of the Fermi level, and averaged over about 0.1 eV, that density is highest (2.11) at +1.20 eV. It is lowest (0.46) at −0.60 eV.", "The remaining notes are on the crystal's structure and ground state.", "The magnetic order is undecided, since a rougher run with opposed spins, which are slight within the atomic spheres, ended near or below parallel spins and wasn't followed up. DFT often gives a metal weak moments that the real one lacks, so this one's may not be real."]}, "run_times": {"this_property": ["Our DFT code, r²SCAN single point with density of states, 8 runs (5 atoms, 16×16×16 k-mesh for the density of states, spin-polarised): from 50 s (8×8×8 k-mesh) to 5.3 min (13×13×13 k-mesh) on 16 vCPUs, summing to 15 min.", "Of these, the runs added for the analysis of the shells (methods run: r²SCAN) used 2.4 vCPU-hours.", "Of these, the runs added for the analysis of the Fermi level (methods run: r²SCAN) used 87 vCPU-minutes.", "A calculation may also rest on runs that weren't added for it."]}}